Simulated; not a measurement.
{"material": "Fe on diamond(110)", "family": "contacts to diamond", "design": {"semiconductor": "diamond", "face": "(110)", "contact": "Fe", "termination": null}, "name": "Fe on diamond(110)", "semiconductor": "diamond", "semiconductor_face": "(110)", "contact": "Fe", "contact_structure": "bcc", "contact_space_group": "Im-3m", "spin": "collinear, started from parallel moments", "terminating_element": null, "segregated_element": null, "method": "Periodic cells of alternating semiconductor and contact, each with two interfaces and its own orientation of the contact, which takes the strain. The learned potential PET-MAD chose each cell's endings and arrangement. Our DFT code then relaxed all but the semiconductor's middle in r²SCAN (PAW, 480 eV). That build's own runs of the bulk crystals set its energies and levels against tables of the crystals' lattices, energies of formation and HSE06 band edges. Those tables and the comparison with measurements were made beforehand, with older builds of our DFT code. A barrier joins r²SCAN's Fermi level to the bulk's HSE06 band edges through the electrostatic potential in that middle, with spin–orbit coupling in the valence edge. It and the interface energy are means of the cell's two interfaces. The interface energy is against the bulk semiconductor and the strained contact, whose strain energy is r²SCAN's, at the chemical potentials given, which are in the middle of any range that is left free, and against the pure element for any added atoms. What any stress in that crystal adds to their difference is taken out. The comparison with measurements doesn't test that strain energy. The interface energy with no reservoir has each cell at the potentials that favour it least, of those that the two crystals allow. A relaxation has settled once its forces are under 0.12 eV/Å and the next step promises under 0.03 eV, or once they are under 0.35 eV/Å and two steps have gained under 0.03 eV.", "check_against_measurements": {"summary": "This method failed its comparison with measurements on such contacts. Against published hole barriers of 38 contacts on bare or terminated diamond, it was 0.62 eV off (root mean square), and 0.31 eV too high on average. The difference between two contacts or terminations was 0.66 eV off, which ties with the 0.67 eV of predicting none. Compounds and interface energies are unchecked. That comparison came before terminated faces were made to keep their order, and a rerun of most of those cases was no better. The calculated gap is 5.30 eV, against a measured 5.47 (as quoted by Baumann and Nemanich, Journal of Applied Physics 83, 2072, 1998). So these values are this method's, and aren't known to be a real contact's.", "properties": {}}, "notes": ["with one cell, the barrier is that of the arrangement found, and another search could give a different one", "every interface is clean and at 0 K; the search lets the outer 3 to 4 Å of each crystal mix, which for a reactive metal can take up most or all of the contact, as that may be only 11 Å thick", "the search is short and can miss the lowest arrangement, and the barriers have no image lowering or band bending", "the k-mesh is shifted to leave out the zone's centre, so states at a band's very edge aren't sampled; a negative barrier means that the Fermi level lies in the band, and its size is rough", "VASP supplied the band edges' small steps from the k-mesh to the true extrema, and the spin–orbit shift"], "electron_barrier_eV": 4.15, "hole_barrier_eV": 1.15, "hse06_band_gap_eV": 5.3, "interface_energy_J_per_m2": 4.29, "interface_energy_with_no_reservoir_J_per_m2": 4.29, "values_are": "means over the cells", "cells_without_a_result": 0, "barrier_standard_error_eV": 0.19, "barrier_standard_error_is": "from the difference between a cell's two interfaces", "chemical_potentials_against_the_elements_eV": {"C": 0.0, "Fe": 0.0}, "cells": [{"contact_face": "(110)", "contact_strains_percent": [1.5, 1.5], "area_angstrom2": 35.9, "formula": "C108Fe42", "electron_barrier_eV": 4.15, "hole_barrier_eV": 1.15, "interface_energy_J_per_m2": 4.29, "rough_electron_barriers_at_the_semiconductors_upper_and_lower_faces_from_the_field_in_its_middle_eV": [3.96, 4.34], "k_mesh": [6, 4, 1], "largest_force_eV_per_angstrom": 0.114, "relaxation_settled": true, "thickest_mixed_layer_angstrom": 0.0, "contact_atoms": 42, "contact_atoms_over_3.6_angstrom_from_the_semiconductors": 26, "structure_from_the_learned_potential": {"lattice_angstrom": [[5.035, 0.0, 0.0], [0.0, 7.121, 0.0], [-1.268, -0.725, 29.558]], "species": ["Fe", "Fe", "Fe", "Fe", "Fe", "Fe", "Fe", "Fe", "Fe", "Fe", "Fe", "Fe", "C", "C", "C", "C", "C", "C", "C", "C", "C", "C", "C", "C", "C", "C", "C", "C", "C", "C", "C", "C", "C", "C", "C", "C", "C", "C", "C", "C", "C", "C", "C", "C", "C", "C", "C", "C", "C", "C", "C", "C", "C", "C", "C", "C", "C", "C", "C", "C", "C", "C", "C", "C", "C", "C", "C", "C", "C", "C", "C", "C", "C", "C", "C", "C", "C", "C", "C", "C", "C", "C", "C", "C", "C", "C", "C", "C", "C", "C", "C", "C", "C", "C", "C", "C", "C", "C", "C", "C", "C", "C", "C", "C", "C", "C", "C", "C", "C", "C", "C", "C", "C", "C", "C", "C", "C", "C", "C", "C", "Fe", "Fe", "Fe", "Fe", "Fe", "Fe", "Fe", "Fe", "Fe", "Fe", "Fe", "Fe", "Fe", "Fe", "Fe", "Fe", "Fe", "Fe", "Fe", "Fe", "Fe", "Fe", "Fe", "Fe", "Fe", "Fe", "Fe", "Fe", "Fe", "Fe"], "cartesian_positions_angstrom": [[3.782, 6.486, -12.392], [1.265, 6.486, -12.388], [5.038, 4.362, -12.014], [2.521, 4.362, -12.014], [3.778, 2.147, -12.071], [1.261, 2.148, -12.069], [5.037, 0.505, -10.785], [2.52, 0.506, -10.784], [3.781, 5.193, -10.068], [1.263, 5.192, -10.067], [5.039, 2.884, -10.081], [2.522, 2.884, -10.079], [1.261, 1.558, -9.525], [3.782, 1.558, -9.526], [5.039, 6.361, -9.374], [2.521, 6.361, -9.372], [5.042, 3.594, -8.175], [3.786, 4.425, -8.171], [2.53, 3.596, -8.171], [1.268, 4.415, -8.169], [3.778, 0.892, -8.155], [1.259, 0.893, -8.153], [0.001, 7.11, -8.114], [2.519, 7.116, -8.114], [3.78, 1.785, -6.924], [1.266, 5.348, -6.921], [-0.001, 2.665, -6.936], [2.527, 2.665, -6.933], [1.265, 1.788, -6.92], [3.776, 5.348, -6.92], [0.002, 6.221, -6.888], [2.522, 6.224, -6.898], [1.262, 4.44, -5.662], [3.778, 0.89, -5.664], [1.256, 0.89, -5.657], [-0.002, -0.002, -5.644], [0.005, 3.566, -5.666], [2.523, 3.57, -5.671], [3.782, 4.445, -5.659], [2.52, 0.0, -5.649], [0.004, 2.672, -4.412], [0.001, 6.228, -4.396], [1.259, 1.783, -4.407], [3.784, 5.333, -4.395], [1.258, 5.336, -4.406], [2.519, 2.669, -4.408], [3.783, 1.785, -4.414], [2.521, 6.222, -4.404], [0.0, 0.0, -3.147], [3.777, 4.451, -3.147], [0.0, 3.561, -3.147], [3.777, 0.89, -3.147], [2.518, 0.0, -3.147], [1.259, 4.451, -3.147], [2.518, 3.561, -3.147], [1.259, 0.89, -3.147], [1.259, 1.78, -1.888], [0.0, 6.231, -1.888], [1.259, 5.341, -1.888], [0.0, 2.67, -1.888], [3.777, 1.78, -1.888], [2.518, 6.231, -1.888], [3.777, 5.341, -1.888], [2.518, 2.67, -1.888], [2.518, 3.561, -0.629], [1.259, 0.89, -0.629], [2.518, 0.0, -0.629], [1.259, 4.451, -0.629], [0.0, 3.561, -0.629], [3.777, 0.89, -0.629], [0.0, 0.0, -0.629], [3.777, 4.451, -0.629], [3.777, 5.341, 0.629], [2.518, 2.67, 0.629], [3.777, 1.78, 0.629], [2.518, 6.231, 0.629], [1.259, 5.341, 0.629], [0.0, 2.67, 0.629], [1.259, 1.78, 0.629], [0.0, 6.231, 0.629], [0.0, 0.0, 1.888], [3.777, 4.451, 1.888], [0.0, 3.561, 1.888], [3.777, 0.89, 1.888], [2.518, 0.0, 1.888], [1.259, 4.451, 1.888], [2.518, 3.561, 1.888], [1.259, 0.89, 1.888], [1.259, 1.78, 3.147], [0.0, 6.231, 3.147], [1.259, 5.341, 3.147], [0.0, 2.67, 3.147], [3.777, 1.78, 3.147], [2.518, 6.231, 3.147], [3.777, 5.341, 3.147], [2.518, 2.67, 3.147], [2.517, 3.578, 4.399], [2.518, -0.005, 4.408], [3.782, 0.886, 4.4], [1.255, 0.889, 4.406], [3.78, 4.453, 4.419], [5.038, -0.003, 4.408], [0.002, 3.566, 4.408], [1.255, 4.461, 4.414], [2.515, 2.673, 5.643], [3.775, 1.809, 5.656], [1.264, 1.808, 5.656], [0.005, 2.665, 5.67], [2.521, 6.205, 5.679], [1.255, 5.342, 5.705], [3.776, 5.34, 5.696], [5.029, 6.23, 5.692], [2.52, 0.039, 6.849], [1.295, 0.932, 6.887], [3.741, 0.937, 6.892], [1.261, 4.393, 6.93], [3.772, 4.396, 6.924], [-0.005, 0.084, 6.893], [2.517, 3.508, 6.93], [-0.001, 3.528, 6.942], [2.51, 2.052, 8.422], [-0.004, 4.788, 8.565], [2.514, 4.779, 8.545], [1.274, 6.873, 8.482], [3.756, 6.874, 8.484], [-0.007, 2.35, 8.642], [3.786, 3.56, 10.296], [1.242, 3.564, 10.296], [3.763, 1.163, 10.292], [1.262, 1.164, 10.291], [-0.005, 6.259, 10.37], [2.511, 6.229, 10.38], [5.03, 4.683, 12.001], [2.514, 4.703, 12.036], [1.255, 6.9, 12.33], [-0.004, 2.242, 11.902], [3.768, 6.898, 12.33], [2.513, 2.253, 11.905], [-0.005, 5.834, 14.049], [2.512, 5.842, 14.063], [2.513, 1.202, 13.979], [1.252, 3.551, 13.643], [5.03, 1.201, 13.976], [3.778, 3.549, 13.643], [1.247, 7.062, 15.656], [3.775, 7.062, 15.656], [3.771, 2.234, 15.662], [2.513, 4.16, 15.6], [1.251, 2.234, 15.662], [5.03, 4.163, 15.602]]}, "structure_relaxed_in_r2scan": {"lattice_angstrom": [[5.035, 0.0, 0.0], [0.0, 7.121, 0.0], [-1.509, -0.916, 31.158]], "species": ["Fe", "Fe", "Fe", "Fe", "Fe", "Fe", "Fe", "Fe", "Fe", "Fe", "Fe", "Fe", "C", "C", "C", "C", "C", "C", "C", "C", "C", "C", "C", "C", "C", "C", "C", "C", "C", "C", "C", "C", "C", "C", "C", "C", "C", "C", "C", "C", "C", "C", "C", "C", "C", "C", "C", "C", "C", "C", "C", "C", "C", "C", "C", "C", "C", "C", "C", "C", "C", "C", "C", "C", "C", "C", "C", "C", "C", "C", "C", "C", "C", "C", "C", "C", "C", "C", "C", "C", "C", "C", "C", "C", "C", "C", "C", "C", "C", "C", "C", "C", "C", "C", "C", "C", "C", "C", "C", "C", "C", "C", "C", "C", "C", "C", "C", "C", "C", "C", "C", "C", "C", "C", "C", "C", "C", "C", "C", "C", "Fe", "Fe", "Fe", "Fe", "Fe", "Fe", "Fe", "Fe", "Fe", "Fe", "Fe", "Fe", "Fe", "Fe", "Fe", "Fe", "Fe", "Fe", "Fe", "Fe", "Fe", "Fe", "Fe", "Fe", "Fe", "Fe", "Fe", "Fe", "Fe", "Fe"], "cartesian_positions_angstrom": [[4.212, 6.411, -12.488], [1.694, 6.411, -12.488], [5.174, 4.123, -12.284], [2.657, 4.123, -12.284], [3.578, 1.835, -12.459], [1.06, 1.835, -12.459], [5.104, 0.52, -10.704], [2.586, 0.52, -10.704], [3.776, 5.246, -10.182], [1.258, 5.245, -10.182], [5.02, 2.906, -10.101], [2.502, 2.906, -10.101], [1.272, 1.596, -9.497], [3.789, 1.596, -9.497], [5.044, 6.294, -9.354], [2.526, 6.293, -9.354], [5.038, 3.608, -8.17], [3.779, 4.425, -8.169], [2.52, 3.607, -8.169], [1.261, 4.425, -8.169], [3.783, 0.885, -8.16], [1.265, 0.884, -8.161], [0.005, 7.112, -8.127], [2.524, 7.111, -8.127], [3.781, 1.789, -6.927], [1.261, 5.352, -6.928], [0.003, 2.665, -6.948], [2.52, 2.663, -6.949], [1.262, 1.788, -6.928], [3.779, 5.352, -6.928], [0.003, 6.226, -6.896], [2.521, 6.226, -6.894], [1.261, 4.445, -5.671], [3.779, 0.894, -5.66], [1.261, 0.894, -5.66], [0.003, 0.003, -5.652], [0.001, 3.562, -5.674], [2.52, 3.56, -5.674], [3.778, 4.446, -5.67], [2.52, 0.003, -5.65], [0.0, 2.672, -4.41], [0.002, 6.231, -4.402], [1.259, 1.784, -4.405], [3.779, 5.341, -4.406], [1.26, 5.34, -4.407], [2.519, 2.672, -4.41], [3.777, 1.784, -4.405], [2.519, 6.229, -4.401], [0.0, 0.0, -3.147], [3.777, 4.451, -3.147], [0.0, 3.561, -3.147], [3.777, 0.89, -3.147], [2.518, 0.0, -3.147], [1.259, 4.451, -3.147], [2.518, 3.561, -3.147], [1.259, 0.89, -3.147], [1.259, 1.78, -1.888], [0.0, 6.231, -1.888], [1.259, 5.341, -1.888], [0.0, 2.67, -1.888], [3.777, 1.78, -1.888], [2.518, 6.231, -1.888], [3.777, 5.341, -1.888], [2.518, 2.67, -1.888], [2.518, 3.561, -0.629], [1.259, 0.89, -0.629], [2.518, 0.0, -0.629], [1.259, 4.451, -0.629], [0.0, 3.561, -0.629], [3.777, 0.89, -0.629], [0.0, 0.0, -0.629], [3.777, 4.451, -0.629], [3.777, 5.341, 0.629], [2.518, 2.67, 0.629], [3.777, 1.78, 0.629], [2.518, 6.231, 0.629], [1.259, 5.341, 0.629], [0.0, 2.67, 0.629], [1.259, 1.78, 0.629], [0.0, 6.231, 0.629], [0.0, 0.0, 1.888], [3.777, 4.451, 1.888], [0.0, 3.561, 1.888], [3.777, 0.89, 1.888], [2.518, 0.0, 1.888], [1.259, 4.451, 1.888], [2.518, 3.561, 1.888], [1.259, 0.89, 1.888], [1.259, 1.78, 3.147], [0.0, 6.231, 3.147], [1.259, 5.341, 3.147], [0.0, 2.67, 3.147], [3.777, 1.78, 3.147], [2.518, 6.231, 3.147], [3.777, 5.341, 3.147], [2.518, 2.67, 3.147], [2.518, 3.564, 4.405], [2.517, -0.001, 4.407], [3.775, 0.887, 4.405], [1.257, 0.886, 4.405], [3.778, 4.451, 4.407], [5.034, -0.002, 4.407], [0.001, 3.564, 4.405], [1.259, 4.451, 4.407], [2.519, 2.653, 5.661], [3.776, 1.794, 5.658], [1.257, 1.795, 5.656], [-0.0, 2.654, 5.661], [2.518, 6.219, 5.677], [1.257, 5.354, 5.683], [3.776, 5.353, 5.684], [5.035, 6.221, 5.679], [2.517, 0.045, 6.87], [1.261, 0.887, 6.892], [3.779, 0.887, 6.893], [1.259, 4.399, 6.864], [3.778, 4.396, 6.864], [-0.001, 0.049, 6.869], [2.512, 3.57, 6.876], [-0.004, 3.572, 6.874], [2.047, 2.088, 8.576], [0.176, 4.464, 8.678], [2.693, 4.465, 8.678], [1.162, 6.769, 8.585], [3.681, 6.768, 8.584], [-0.471, 2.089, 8.576], [3.592, 3.244, 10.658], [1.075, 3.244, 10.658], [2.831, 0.852, 10.564], [0.312, 0.852, 10.565], [-0.659, 5.647, 10.627], [1.859, 5.648, 10.626], [4.79, 4.473, 12.688], [2.272, 4.472, 12.687], [1.03, 6.798, 12.677], [-0.224, 1.987, 12.658], [3.548, 6.798, 12.677], [2.293, 1.986, 12.658], [0.293, 5.616, 14.762], [2.811, 5.616, 14.761], [1.879, 0.825, 14.763], [1.068, 3.216, 14.694], [4.397, 0.824, 14.763], [3.585, 3.216, 14.694], [1.091, 6.786, 16.747], [3.608, 6.786, 16.746], [2.804, 2.065, 16.73], [1.872, 4.392, 16.711], [0.286, 2.065, 16.73], [4.39, 4.391, 16.711]]}}], "notes_on_the_results": {"notes": ["the learned potential has this contact's own cell up to 18% from r²SCAN's, so its choice of cells is less sure", "the learned potential has no spin; in r²SCAN the moments were started parallel, and some may have turned over; no other start was tried, though another order may lie lower, and the real crystal may be antiferromagnetic or nonmagnetic"]}, "run_times": ["structure search with the learned potential PET-MAD, 2 runs (150 to 231 atoms): 1,198 to 1,381 s each on 16 vCPUs (AMD EPYC).", "r²SCAN relaxation in our DFT code (150 atoms): 840 s on 16 vCPUs (AMD EPYC).", "r²SCAN relaxation of a contact's cell in our DFT code, 3 runs (150 atoms): 323 to 345 s each on 32 vCPUs (AMD EPYC, Intel Xeon).", "r²SCAN single point of a contact's cell in our DFT code (150 atoms): 65 s on 60 vCPUs (AMD EPYC).", "r²SCAN single point of the bulk semiconductor in our DFT code (2 atoms): 8 s on 16 vCPUs (Intel Xeon).", "r²SCAN single points of the bulk references in our DFT code (2 atoms): 8 s on 8 vCPUs (Intel Xeon).", "r²SCAN single points of the bulk references in our DFT code (1 atoms): 3 s on 16 vCPUs (AMD EPYC).", "r²SCAN relaxation of the bulk contact, strained and unstrained, in our DFT code (1 atoms): 76 s on 4 vCPUs (Intel Xeon)."]}